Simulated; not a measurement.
{"formula": "As4S4", "space_group": "C2/c", "property": "refractive index and optical absorption", "method": {"name": "r²SCAN+rVV10 by independent particles, moved to HSE06's gap, without excitons, local fields, phonons or spin–orbit coupling", "program": "dft", "known_error": "In our tests on three crystals of molecules or rare-gas atoms the refractive index was 6 to 9% too high, partly because their relaxed cells are denser than the measured ones."}, "notes": ["The onsets rest on HSE06's gap, which is too narrow in such crystals, and leave out excitons, which lower a real edge and so take back much of that error, or reverse it. In our two tests, that gap lay 0.3 and 0.4 eV above the measured edge of absorption."], "caution": "The crystal's structure or ground state is in some doubt; see the notes after the results.", "values": {"refractive_index_at_long_wavelengths": 2.65, "electronic_permittivity": 7.04, "refractive_index_at_589_nm": 2.9, "refractive_index_at_589_nm_by_polarisation": {"at 8° from c": 2.86, "nearly perpendicular to the bc plane": 2.92, "along b": 2.93}, "birefringence_at_long_wavelengths": 0.043, "birefringence_at_589_nm": 0.064, "abbe_number": null, "onset_of_direct_absorption_at_1_per_μm_eV": 2.6, "onset_above_band_gap_eV": 0.23, "onset_of_direct_absorption_at_10_per_μm_eV": 2.98, "direct_absorption_at_589_nm_per_μm": 0, "efficiency_of_an_ideal_solar_cell_0.5_μm_thick_by_direct_absorption_percent": 9.8}, "measured": ["Measured on AsS (realgar, P21/c): refractive index 2.684 (at 589 nm, biaxial crystal).", "Measured on AsS (realgar, P21/c): refractive index 2.6 (at 589 nm, single listed index).", "Measured on AsS (realgar, P21/c): refractive index 2.62 (at 589 nm).", "Measured on AsS (realgar, P21/c): refractive index 2.6 (at 589 nm).", "Measured on AsS (realgar, P21/c): refractive index 2.68 (at 589 nm, anisotropic crystal).", "Measured on AsS (realgar, P21/c): size of the birefringence 0.166 (at 589 nm)."], "structure": {"cell": {"a": 9.956, "b": 9.287, "c": 8.893, "beta": 102.72}, "sites": [["As", "8f", 0.0027, 0.2048, 0.4462], ["As", "8f", 0.1622, 0.4038, 0.3735], ["S", "4e", 0, 0.0528, 0.25], ["S", "4e", 0, 0.5564, 0.25], ["S", "8f", 0.2015, 0.3047, 0.1587]], "relaxed_in": "r²SCAN+rVV10", "starting_structure": "a measured one from the Crystallography Open Database"}, "ground_state": {"method": "r²SCAN+rVV10", "program": "dft", "energy_above_hull_meV_per_atom": 0, "magnetic_order": "none"}, "notes_on_the_results": {"notes": ["Every transition is moved up by 0.50 eV, which makes the least direct gap 2.53 eV, as in HSE06. The band gap in HSE06 is 2.37 eV, and without phonons nothing is absorbed between the two.", "The transition across r²SCAN+rVV10's least direct gap, at Γ, is weak: its Kane energy 2|p|²/m is 0.26 eV, as a mean over polarisations. The first transition at that point whose mean Kane energy is 1 eV or more lies 1.55 eV higher.", "The polarisations' onsets lie close together: their spread, from where one reaches 1 per μm to where all do, is 0.08 eV.", "Up to 10 eV, the mean ε₂, smoothed by 0.1 eV, has peaks of 11 at 5.2 eV, 9.2 at 6.6 eV and 6.4 at 8.5 eV.", "The mean index rises by 0.3217 from 656 to 486 nm, for an Abbe number of 5.9, which doesn't count, since the crystal absorbs at or near those wavelengths.", "Sunlight (AM1.5G) offers 8.0 mA/cm² above the band gap of 2.37 eV, of which a film 500 nm thick on a mirror, with no reflection at its front, absorbs 5.2 by direct transitions. With only the radiative loss of a perfect absorber with that gap, a film's efficiency would be 9.8%.", "The remaining notes are on the crystal's structure and ground state.", "In our tests on crystals of molecules, so narrow a gap in r²SCAN+rVV10 was typically 25 to 40% narrower than HSE06's, which may itself be too narrow."]}, "run_times": {"this_property": ["HSE06 single point with band energies (16 atoms, 30 k-points, bands at 8 k-points): 32 s on 16 vCPUs (AMD EPYC).", "r²SCAN+rVV10 single point with independent-particle optics (16 atoms, 45 k-points, 157 bands, k·p interpolation between the k-points): 86 s on 4 vCPUs (AMD EPYC).", "r²SCAN+rVV10 single point with independent-particle optics (16 atoms, 45 k-points, 1 k-point for the optics, 29 empty bands): 39 s on 4 vCPUs (AMD EPYC).", "Together these used 17 vCPU-minutes."]}}